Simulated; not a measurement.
{"formula": "KYSiS4", "space_group": "P2_1", "property": "Seebeck coefficient against doping and temperature", "of": {"carriers": "holes"}, "method": {"name": "Boltzmann equation at a constant relaxation time, on r²SCAN's bands with spin–orbit coupling", "program": "The DFT code and BoltzTraP2 26.3.1", "known_error": "In our only tests with gaps over 1 eV in r²SCAN, on three oxides and TiCoSb, whose gaps reach 2.2 eV, it fell short of all 14 measured coefficients, typically by a third."}, "notes": ["BoltzTraP2 interpolated the bands from 238 k-points that symmetry leaves distinct, and misses further points near the edges by about 1 meV.", "Each mass is that of one parabolic band with as many holes and the same conductivity or Seebeck coefficient.", "The values without an axis are for grains of all orientations side by side. In so low a symmetry the axes are the conductivity's principal ones, which are found anew at each doping and temperature.", "While one sign of carrier conducts, the coefficient depends on how the relaxation time changes with energy, and not on its length. The second set of values has scattering in proportion to the density of states, which in doped crystals missed measurements by more, nearly always falling short, and sometimes had the wrong sign.", "Doping only moves the Fermi level in the static crystal's bands, which is crude at 10²¹ per cm³. Phonon drag and polarons are left out, and whether the crystal can be so doped or so heated isn't calculated.", "The remaining notes are on the crystal's structure and ground state.", "The gap in r²SCAN is typically 20 to 30% too narrow, by our tests."], "caution": "Some of these results are doubtful; see the notes after them.", "values": {"net_doping_per_cm3": [1e+18, 1e+19, 1e+20, 1e+21], "seebeck_coefficient_microvolt_per_K": {"300 K": [659, 461, 267, 88], "600 K": [735, 536, 339, 148], "900 K": [778, 579, 382, 188]}, "seebeck_coefficient_with_scattering_by_density_of_states_microvolt_per_K": {"300 K": [595, 397, 207, 54], "600 K": [684, 486, 289, 103], "900 K": [733, 534, 337, 145]}, "seebeck_coefficient_by_axis_microvolt_per_K": {"best conducting": {"300 K": [674, 476, 281, 93], "600 K": [743, 544, 347, 153], "900 K": [782, 584, 386, 190]}, "second": {"300 K": [620, 422, 227, 65], "600 K": [699, 500, 303, 118], "900 K": [749, 551, 353, 165]}, "third": {"300 K": [654, 456, 261, 89], "600 K": [741, 543, 346, 159], "900 K": [792, 594, 396, 202]}}, "conductivity_over_relaxation_time_1e18_per_ohm_m_s": {"300 K": [0.014, 0.14, 1.4, 11], "600 K": [0.011, 0.1, 1.0, 8.8], "900 K": [0.008, 0.079, 0.78, 7.0]}, "conductivity_over_relaxation_time_by_axis_1e18_per_ohm_m_s": {"best conducting": {"300 K": [0.028, 0.28, 2.9, 26], "600 K": [0.023, 0.23, 2.3, 21], "900 K": [0.018, 0.18, 1.8, 16]}, "second": {"300 K": [0.011, 0.1, 0.98, 5.8], "600 K": [0.0058, 0.058, 0.56, 4.1], "900 K": [0.0038, 0.038, 0.37, 3.0]}, "third": {"300 K": [0.003, 0.03, 0.3, 2.2], "600 K": [0.0023, 0.023, 0.22, 1.9], "900 K": [0.0018, 0.018, 0.18, 1.6]}}, "fermi_level_below_the_valence_band_top_eV": {"300 K": [-0.13, -0.07, -0.01, 0.08], "600 K": [-0.33, -0.21, -0.09, 0.05], "900 K": [-0.55, -0.37, -0.19, 0.01]}, "conductivity_mass_in_electron_masses": {"300 K": [2.0, 2.0, 2.0, 2.5], "600 K": [2.7, 2.7, 2.7, 3.2], "900 K": [3.5, 3.5, 3.6, 4.0]}, "seebeck_mass_in_electron_masses": {"300 K": [3.6, 3.6, 3.6, 3.1], "600 K": [3.2, 3.2, 3.2, 3.0], "900 K": [3.0, 3.0, 3.0, 2.9]}, "highest_power_factor_over_relaxation_time_1e10_W_per_m_K2_s": {"300 K": 13, "600 K": 20, "900 K": 25}, "doping_at_that_power_factor_per_cm3": {"300 K": 4e+20, "600 K": 7e+20, "900 K": 1e+21}, "seebeck_coefficient_at_that_power_factor_microvolt_per_K": {"300 K": 166, "600 K": 182, "900 K": 188}, "gap_of_these_bands_eV": 3.22}, "structure": {"cell": {"a": 6.408, "b": 6.622, "c": 8.594, "beta": 107.49}, "sites": [["K", "2a", 0.232, 0, 0.4353], ["Y", "2a", 0.2702, 0.0217, 0.9499], ["Si", "2a", 0.2785, 0.4846, 0.1751], ["S", "2a", 0.0791, 0.4311, 0.9324], ["S", "2a", 0.0816, 0.4856, 0.3308], ["S", "2a", 0.4759, 0.7489, 0.2018], ["S", "2a", 0.4814, 0.7526, 0.7783]], "relaxed_in": "r²SCAN", "starting_structure": "a calculated one from the Materials Project"}, "ground_state": {"method": "r²SCAN", "program": "dft", "energy_above_hull_meV_per_atom": 0, "magnetic_order": "none"}, "notes_on_the_results": {"notes": ["The bands have a gap of 3.22 eV, against a gap of 3.22 eV without spin–orbit coupling.", "Within 0.3 eV of their top, the valence bands have maxima at the zone-boundary point k = (0.5, 0, −0.5) (one valley), at Γ (one valley, 0.04 eV lower), at a point near k = (0.18, 0, 0.15) (2 valleys, in one spin–orbit branch, 0.11 eV lower), at the zone-boundary point k = (0, 0.5, 0) (one valley, 0.25 eV lower) and further off at other points. Here k is in the reciprocal axes of the conventional cell. Valleys with a barrier of under 15 meV between them count as one. Where the coupling parts the spins, a valley that is named for a point may lie beside it.", "The highest power factor is sought among the dopings of 10¹⁷ to 10²¹ per cm³ that give the coefficient the carriers' own sign, and leave the Fermi level within 0.5 eV of the gap. At 900 K it is still rising at one of those limits."]}, "run_times": {"this_property": ["r²SCAN+SOC single point with band energies, 3 runs (14 atoms, 30 k-points): from 33 s (bands at 39 k-points) to 72 s (bands at 144 k-points) on 16 vCPUs, summing to 2.4 min.", "BoltzTraP2, band interpolation and Boltzmann transport (14 atoms, 28 bands, 238 irreducible k-points): 8 s on 4 vCPUs (AMD EPYC).", "BoltzTraP2, band interpolation and search for valleys (14 atoms, 28 bands, 238 irreducible k-points): 4 s on 4 vCPUs (AMD EPYC).", "Together these used 40 vCPU-minutes."]}}